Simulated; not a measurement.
{"series": "Wet etching by HF, with 2 further water molecules: Si–NH₂, with NH₂ or OH on the centre", "what_changes": "the number of OH groups on the centre", "about": "These values are gathered from the members' own records, and the series may have further members that aren't given here. A pair of members is compared in the methods that have both. The methods disagree on it if two put it in opposite orders, each by more than any stated margin, and it's otherwise too close to tell if one is within that margin. Signs are counted likewise. A percentage is null where the mean size is within the margin. Agreement between methods doesn't show that they're right.", "quantities": [{"quantity": "the free-energy barrier at 25 °C, in kJ/mol, as the largest rise from the separate reactants, their complex or an intermediate", "methods_and_checks": ["Each cluster is a free molecule, whose name gives the bond that breaks after a dash, or as atoms 1 and 2 of its SMILES, and one step's rate isn't a film's etch rate. The functionals' values are def2-TZVPD single points by PySCF 2.15.1, in SMD water unless another continuum is named, on B3LYP-D4's structures, which a learned potential proposed, and with B3LYP-D4's vibrations. Any CCSD(T) is Psi4 1.11's DLPNO, with MP2's correction to the basis limit and ωB97M-V's solvation. The separate reactants are the cluster alone, and the etchant with its waters, each at 1 mol/L but for water, which is pure. Every method's barrier is along the path whose top is the lowest found by ωB97M-V, though it may start from a minimum beside that path, and every method's highest free energy is on that same path, which needn't be the lowest by the other methods. These calculations missed their check against measurements. ωB97M-V's barriers are 13 kJ/mol (17%) off on average for molecules in water, and order 49 of 53 clearly different pairs rightly, but its differences are about as far off as the measured ones are large. Against films' etch rates it's 27 kJ/mol (30%) off for Si, Ge and their compounds, and 44 (54%) too low for metals' oxides. It orders only 24 of 35 clear pairs of films rightly, and wrongly makes nitride faster than silica in dilute HF, and Ge slower than Si in H₂O₂."], "members": [{"member": "Si(NH₂)₃–NH₂", "note": "Associative.", "ωB97M-V": 14.3, "PBE0-D3(BJ)": 18.8, "r²SCAN-D4": 17.7, "LC-ωPBE-D3(BJ)": 20.6, "CCSD(T)": 16.7, "ωB97M-V in C-PCM": 18.3}, {"member": "Si(OH)₃–NH₂", "note": "Associative.", "ωB97M-V": 21.9, "PBE0-D3(BJ)": 23.8, "r²SCAN-D4": 23.3, "LC-ωPBE-D3(BJ)": 26.7, "CCSD(T)": 26.9, "ωB97M-V in C-PCM": 23.1}], "agreement": {"margin": 4.0, "all methods": {"on_each_member's_sign": {"agree": 2, "disagree": 0}, "on_each_pair's_order": {"agree": 1, "disagree": 0}}, "PBE0-D3(BJ) against ωB97M-V": {"on_each_member's_sign": {"agree": 2, "disagree": 0}, "on_each_pair's_order": {"agree": 1, "disagree": 0}, "mean_difference": 3.2, "mean_absolute_difference_as_percent_of_the_mean_size": 17.7, "mean_absolute_difference_in_changes_between_members_as_percent_of_their_mean_size": 34.2}, "r²SCAN-D4 against ωB97M-V": {"on_each_member's_sign": {"agree": 2, "disagree": 0}, "on_each_pair's_order": {"agree": 1, "disagree": 0}, "mean_difference": 2.4, "mean_absolute_difference_as_percent_of_the_mean_size": 13.3, "mean_absolute_difference_in_changes_between_members_as_percent_of_their_mean_size": 26.3}, "LC-ωPBE-D3(BJ) against ωB97M-V": {"on_each_member's_sign": {"agree": 2, "disagree": 0}, "on_each_pair's_order": {"agree": 1, "disagree": 0}, "mean_difference": 5.55, "mean_absolute_difference_as_percent_of_the_mean_size": 30.7, "mean_absolute_difference_in_changes_between_members_as_percent_of_their_mean_size": 19.7}, "CCSD(T) against ωB97M-V": {"on_each_member's_sign": {"agree": 2, "disagree": 0}, "on_each_pair's_order": {"agree": 1, "disagree": 0}, "mean_difference": 3.7, "mean_absolute_difference_as_percent_of_the_mean_size": 20.4, "mean_absolute_difference_in_changes_between_members_as_percent_of_their_mean_size": 34.2}, "ωB97M-V in C-PCM against ωB97M-V": {"on_each_member's_sign": {"agree": 2, "disagree": 0}, "on_each_pair's_order": {"agree": 1, "disagree": 0}, "mean_difference": 2.6, "mean_absolute_difference_as_percent_of_the_mean_size": 14.4, "mean_absolute_difference_in_changes_between_members_as_percent_of_their_mean_size": 36.8}}}, {"quantity": "the path's highest free energy above the separate reactants at 25 °C, in kJ/mol", "methods_and_checks": ["Each cluster is a free molecule, whose name gives the bond that breaks after a dash, or as atoms 1 and 2 of its SMILES, and one step's rate isn't a film's etch rate. The functionals' values are def2-TZVPD single points by PySCF 2.15.1, in SMD water unless another continuum is named, on B3LYP-D4's structures, which a learned potential proposed, and with B3LYP-D4's vibrations. Any CCSD(T) is Psi4 1.11's DLPNO, with MP2's correction to the basis limit and ωB97M-V's solvation. The separate reactants are the cluster alone, and the etchant with its waters, each at 1 mol/L but for water, which is pure. Every method's barrier is along the path whose top is the lowest found by ωB97M-V, though it may start from a minimum beside that path, and every method's highest free energy is on that same path, which needn't be the lowest by the other methods. These calculations missed their check against measurements. ωB97M-V's barriers are 13 kJ/mol (17%) off on average for molecules in water, and order 49 of 53 clearly different pairs rightly, but its differences are about as far off as the measured ones are large. Against films' etch rates it's 27 kJ/mol (30%) off for Si, Ge and their compounds, and 44 (54%) too low for metals' oxides. It orders only 24 of 35 clear pairs of films rightly, and wrongly makes nitride faster than silica in dilute HF, and Ge slower than Si in H₂O₂."], "members": [{"member": "Si(NH₂)₃–NH₂", "ωB97M-V": 3.9, "PBE0-D3(BJ)": 9.1, "r²SCAN-D4": -0.1, "LC-ωPBE-D3(BJ)": 4.3, "CCSD(T)": 10.3, "ωB97M-V in C-PCM": 18.3}, {"member": "Si(OH)₃–NH₂", "ωB97M-V": 18.8, "PBE0-D3(BJ)": 17.9, "r²SCAN-D4": 6.1, "LC-ωPBE-D3(BJ)": 21.2, "CCSD(T)": 26.9, "ωB97M-V in C-PCM": 21.9}], "agreement": {"margin": 4.0, "all methods": {"on_each_member's_sign": {"agree": 1, "disagree": 0, "too_close_to_tell": 1}, "on_each_pair's_order": {"agree": 0, "disagree": 0, "too_close_to_tell": 1}}, "PBE0-D3(BJ) against ωB97M-V": {"on_each_member's_sign": {"agree": 1, "disagree": 0, "too_close_to_tell": 1}, "on_each_pair's_order": {"agree": 1, "disagree": 0}, "mean_difference": 2.15, "mean_absolute_difference_as_percent_of_the_mean_size": 26.9, "mean_absolute_difference_in_changes_between_members_as_percent_of_their_mean_size": 40.9}, "r²SCAN-D4 against ωB97M-V": {"on_each_member's_sign": {"agree": 1, "disagree": 0, "too_close_to_tell": 1}, "on_each_pair's_order": {"agree": 1, "disagree": 0}, "mean_difference": -8.35, "mean_absolute_difference_as_percent_of_the_mean_size": 73.6, "mean_absolute_difference_in_changes_between_members_as_percent_of_their_mean_size": 58.4}, "LC-ωPBE-D3(BJ) against ωB97M-V": {"on_each_member's_sign": {"agree": 1, "disagree": 0, "too_close_to_tell": 1}, "on_each_pair's_order": {"agree": 1, "disagree": 0}, "mean_difference": 1.4, "mean_absolute_difference_as_percent_of_the_mean_size": 12.3, "mean_absolute_difference_in_changes_between_members_as_percent_of_their_mean_size": 13.4}, "CCSD(T) against ωB97M-V": {"on_each_member's_sign": {"agree": 1, "disagree": 0, "too_close_to_tell": 1}, "on_each_pair's_order": {"agree": 1, "disagree": 0}, "mean_difference": 7.25, "mean_absolute_difference_as_percent_of_the_mean_size": 63.9, "mean_absolute_difference_in_changes_between_members_as_percent_of_their_mean_size": 11.4}, "ωB97M-V in C-PCM against ωB97M-V": {"on_each_member's_sign": {"agree": 1, "disagree": 0, "too_close_to_tell": 1}, "on_each_pair's_order": {"agree": 0, "disagree": 0, "too_close_to_tell": 1}, "mean_difference": 8.75, "mean_absolute_difference_as_percent_of_the_mean_size": 77.1, "mean_absolute_difference_in_changes_between_members_as_percent_of_their_mean_size": 75.8}}}, {"quantity": "the free energy of the whole reaction with the neutral reagent, between separate molecules with no explicit water at 25 °C, in kJ/mol", "methods_and_checks": ["Each cluster is a free molecule, whose name gives the bond that breaks after a dash, or as atoms 1 and 2 of its SMILES, and one step's rate isn't a film's etch rate. The functionals' values are def2-TZVPD single points by PySCF 2.15.1, in SMD water unless another continuum is named, on B3LYP-D4's structures, which a learned potential proposed, and with B3LYP-D4's vibrations. Any CCSD(T) is Psi4 1.11's DLPNO, with MP2's correction to the basis limit and ωB97M-V's solvation. The separate reactants are the cluster alone, and the etchant with its waters, each at 1 mol/L but for water, which is pure.", "Against eight measured equilibria, ωB97M-V's net reactions are 28 kJ/mol (109%) too favourable for the four in which HF replaces a borate's OH, and 6 (47%) off on average for the rest.", "Against the NBS tables (Wagman et al., J. Phys. Chem. Ref. Data 11, Suppl. 2, 1982), ωB97M-V in SMD hydrates a lone HF 14 kJ/mol (43%) too weakly, and a water 4 kJ/mol (16%) too strongly, which by itself makes the side with HF too high."], "members": [{"member": "Si(NH₂)₃–NH₂", "ωB97M-V": -97.4, "PBE0-D3(BJ)": -93.3, "r²SCAN-D4": -100.8, "LC-ωPBE-D3(BJ)": -94.6, "CCSD(T)": -95.3, "ωB97M-V in C-PCM": -98.0}, {"member": "Si(OH)₃–NH₂", "ωB97M-V": -78.5, "PBE0-D3(BJ)": -75.1, "r²SCAN-D4": -83.5, "LC-ωPBE-D3(BJ)": -74.2, "CCSD(T)": -80.0, "ωB97M-V in C-PCM": -81.8}], "agreement": {"margin": 4.0, "all methods": {"on_each_member's_sign": {"agree": 2, "disagree": 0}, "on_each_pair's_order": {"agree": 1, "disagree": 0}}, "PBE0-D3(BJ) against ωB97M-V": {"on_each_member's_sign": {"agree": 2, "disagree": 0}, "on_each_pair's_order": {"agree": 1, "disagree": 0}, "mean_difference": 3.75, "mean_absolute_difference_as_percent_of_the_mean_size": 4.3, "mean_absolute_difference_in_changes_between_members_as_percent_of_their_mean_size": 3.7}, "r²SCAN-D4 against ωB97M-V": {"on_each_member's_sign": {"agree": 2, "disagree": 0}, "on_each_pair's_order": {"agree": 1, "disagree": 0}, "mean_difference": -4.2, "mean_absolute_difference_as_percent_of_the_mean_size": 4.8, "mean_absolute_difference_in_changes_between_members_as_percent_of_their_mean_size": 8.5}, "LC-ωPBE-D3(BJ) against ωB97M-V": {"on_each_member's_sign": {"agree": 2, "disagree": 0}, "on_each_pair's_order": {"agree": 1, "disagree": 0}, "mean_difference": 3.55, "mean_absolute_difference_as_percent_of_the_mean_size": 4.0, "mean_absolute_difference_in_changes_between_members_as_percent_of_their_mean_size": 7.9}, "CCSD(T) against ωB97M-V": {"on_each_member's_sign": {"agree": 2, "disagree": 0}, "on_each_pair's_order": {"agree": 1, "disagree": 0}, "mean_difference": 0.3, "mean_absolute_difference_as_percent_of_the_mean_size": 2.0, "mean_absolute_difference_in_changes_between_members_as_percent_of_their_mean_size": 19.0}, "ωB97M-V in C-PCM against ωB97M-V": {"on_each_member's_sign": {"agree": 2, "disagree": 0}, "on_each_pair's_order": {"agree": 1, "disagree": 0}, "mean_difference": -1.95, "mean_absolute_difference_as_percent_of_the_mean_size": 2.2, "mean_absolute_difference_in_changes_between_members_as_percent_of_their_mean_size": 14.3}}}]}